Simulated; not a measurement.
{"formula": "Au2P3", "space_group": "C2/m", "property": "optical response and colour of a metal", "method": {"name": "r²SCAN", "program": "dft", "known_error": "In our tests on 21 metals, its reflectance near 633 nm missed the measured one by 4 percentage points in the median, but by 19 to 28 in copper, TiN and AuAl₂, and in an earlier test by 38 in VN."}, "notes": ["The spectrum is that of independent particles, without local fields or spin–orbit coupling. The free electrons' damping isn't calculated, but taken as 0.1 eV. The transitions between bands are smeared by 0.1 eV, and their lifetimes, which would smooth peaks and dips, are left out.", "A reflectance is a flat surface's at normal incidence, and the colour is that of its mirror reflection in daylight. They and ε are means over polarisations. The film is free-standing and has that mean ε, and the sunlight is AM1.5G. The sphere is far smaller than the wavelength, and a value for a range is a mean over photon energy.", "r²SCAN puts the filled d bands of Au too high, so any transitions from them begin too low, in a true metal by some tenths of an eV."], "caution": "The crystal's structure or ground state is in some doubt; see the notes after the results.", "structure": {"cell": {"a": 5.892, "b": 14.452, "c": 4.735, "beta": 107.67}, "sites": [["Au", "4e", 0.25, 0.25, 0], ["Au", "4h", 0, 0.1098, 0.5], ["P", "4i", 0.3181, 0, 0.0327], ["P", "8j", 0.1713, 0.378, 0.6789]], "relaxed_in": "r²SCAN", "starting_structure": "a measured one from the Crystallography Open Database"}, "values": {"unscreened_plasma_energy_of_free_electrons_eV": null, "polarisation_of_plasmon_and_onset": "none, as they are those of the mean ε", "lowest_plasmon_eV": null, "interband_onset_eV": 0.38, "reflectance_percent": {"450 nm": 45, "550 nm": 45, "633 nm": 44, "650 nm": 44}, "permittivity_at_633_nm": {"ε1": 18, "ε2": 13}, "interband_ε2": {"0.5 eV": 1.7, "0.75 eV": 2.2, "1 eV": 3.5, "1.25 eV": 7.7, "1.5 eV": 9.7, "2 eV": 13, "3 eV": 15, "5 eV": 13}, "colour_CIELAB": {"L*": 73, "a*": -1, "b*": 0, "C*": 1}, "sunlight_absorbed_by_an_opaque_piece_percent": 57, "daylight_through_a_10_nm_film_percent": 27, "width_of_hyperbolic_range_eV": 0.0, "absorption_of_a_small_sphere_in_water_um2_per_um3": {"400 to 700 nm": 8.1, "700 to 1350 nm": 1.9}, "mean_interband_ε2_from_800_to_2500_nm": 5.1}, "ground_state": {"method": "r²SCAN", "program": "dft", "energy_above_hull_meV_per_atom": 0, "magnetic_order": "none"}, "notes_on_the_results": {"notes": ["In this method it is a semimetal, whose few free carriers depend on how the Fermi level is smeared. Their plasma energy comes out about 0.7 eV (1.0 nearly perpendicular to the bc plane, 0.5 at 8° from c and 0.4 along b), which is too rough to count as a value, and the plasmon gets none either.", "Up to 8 eV, the mean ε₂ of the transitions between bands has local peaks of 17 at 2.6 eV and 16 at 4.5 eV. It first reaches 1 at 0.38 eV.", "At 633 nm, by axis, ε is 12 + 13i nearly perpendicular to the bc plane, 18 + 15i at 5° from c and 23 + 11i along b. Depending on the polarisation, the reflectance runs from 37 to 50%, a contrast of 13 points.", "The absorption of a small sphere of it in water has no strong, clear peak between 0.5 and 5 eV, but rises to 40 μm² per μm³ by 5 eV. The sphere's plasmon needs ε₁ near −3.5 and a small ε₂.", "From 4.61 eV to 5.10 eV, ε₁ is negative for one polarisation and positive for another. But to count as hyperbolic it has to be larger in size than ε₂ in both, and no such range is 0.05 eV wide. Within that stretch it comes nearest at 4.91 eV, where ε is −1.3 + 13i at 4° from c and 1.4 + 14i nearly perpendicular to the bc plane.", "The remaining notes are on the crystal's structure and ground state.", "The ground state's bands, in r²SCAN, touch or overlap only slightly, and that functional can close a real gap."]}, "run_times": {"this_property": ["r²SCAN single point with independent-particle optics (10 atoms, 160 k-points, 56 empty bands): 34 min on 4 vCPUs (Intel Xeon)."]}}